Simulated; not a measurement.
{"material": "amorphous SiO₂/largely crystalline HfO₂ with an oxide layer of 75% Ta and 25% B", "family": "dipole layers between amorphous silica and largely crystalline hafnia", "design": {"dopant": "Ta", "codopant": "B", "share": 25}, "added_cations_1e14_per_cm2": {"B": 1.81, "Ta": 5.44}, "method": "Learned potentials made this structure. NEP89 quenched the two films, and PET-MAD relaxed them, and then, with every mass set to 25 u, melted the middle of the stack at 5000 K, held it at 3200 K for 4.5 ps, cooled it to 1400 K in 9 ps and then to 100 K, and relaxed it. r²SCAN at 500 eV (PAW, Γ point, dipole correction) then relaxed it for up to 12 steps, towards 0.12 eV/Å. Atoms tagged 0 stayed where the potentials put them, and those tagged 2 moved as one body. The undoped stacks' and crystalline oxides' values were calculated beforehand in the DFT code, with the same PAW files. A threshold shift is the vacuum step of a blank, which is the same stack with a layer of HfO₂, less this stack's.", "check_against_measurements": "This method missed its check: for six elements, differences between mean shifts were 0.32 V off, where 0.25 was allowed and predicting no change gives 0.44. That supports a large change's direction, and not its size. The other quantities are unchecked.", "limits": "There is no silicon channel, gate metal or fixed charge, and the layer was put at the interface by hand. The potentials have no explicit long-range electrostatics. PET-MAD's energies favour large dipoles more than r²SCAN's do, so it probably exaggerates differences between layers. The slab's free faces can set its gap. The melt's height is fixed by an assumed volume for each oxide, which the added thickness mostly repeats.", "note": "This is one small glass. Its step scatters from glass to glass by 0.6 to 1.2 V, depending on the layer, so only the mean of many is a prediction. A state's shares are as the DFT code divides it among the atoms, and another division would give other shares.", "zero_of_the_shifts": "The blank only adds HfO₂ to HfO₂, which should shift nothing, yet its vacuum step lies 0.26 ± 0.05 V from that of the stack with no layer, for an unknown cause. So the zero of these shifts is unsure by about that much, and those from the blank were mostly more negative than the measured ones. This layer's mean shift is negative from the blank and positive from the stack with no layer, so the calculation doesn't show which way it moves a threshold.", "threshold_shift_of_all_cells_V": {"mean": -0.189, "standard_error": 0.071, "cells": 127, "mean_from_the_stack_with_no_layer": 0.075}, "r2SCAN": {"vacuum_step_hafnia_less_silica_eV": -1.441, "slab_gap_eV": 3.828, "highest_filled_state_shares": {"Si": 0.0, "O": 0.95, "Hf": 0.05, "B": 0.0, "Ta": 0.0}, "lowest_empty_state_shares": {"Si": 0.01, "O": 0.34, "Hf": 0.09, "B": 0.0, "Ta": 0.56}, "threshold_shift_V": -0.581, "largest_force_left_eV_per_angstrom": 0.103, "dopants": {"B": {"effective_coordination_number": 2.98, "oxygen_bond_angstrom": 1.366, "share_of_its_oxygens_on_Si": 0.5, "share_of_its_oxygens_on_Hf": 0.0}, "Ta": {"effective_coordination_number": 4.82, "oxygen_bond_angstrom": 1.917, "share_of_its_oxygens_on_Si": 0.36, "share_of_its_oxygens_on_Hf": 0.57}}, "Si_O_Si_bridges": 40, "oxygens_on_one_Si": 16, "O_O_bonds": 0}, "structure_from_the_learned_potentials": {"cell_angstrom": [10.5, 10.5, 30.0], "elements": "Si O Si O Si O Si Si O O O Si O Si O O O Si O O O O Si O Si O O O O Si O O O O O O Si Si Si Si Si O O O O O Si O O O O O O O O O Si O O O Si Si O O O Si O Si O O Si Si O O Hf Hf O O Hf O Hf O O O O Hf Hf O Hf O Hf O O Hf O O O O O Hf O Hf O O O O Hf O O O O Hf O O Hf O O Hf Hf O O Hf O Hf Hf O Hf O O O Hf O O O Hf O O O O O O Hf Hf O B B O O O O O O O Ta O Ta Ta O O Ta O O O O O O Ta O Ta O", "tags": "01010000111111011111110110011001001011101000011110000010000101001101001012122112212112211222111221112121111122121111221112221212122122122212122211111111111111111111111111", "positions_angstrom": [[3.743, 9.258, 7.504], [1.975, 10.291, 17.13], [0.996, 9.025, 6.663], [1.771, 2.396, 14.758], [5.669, 6.847, 7.67], [3.729, 0.395, 7.718], [1.188, 6.043, 6.343], [9.689, 3.949, 6.112], [1.9, 7.74, 12.837], [3.932, 7.346, 15.964], [6.017, 3.218, 18.033], [8.719, 1.568, 9.552], [1.281, 7.518, 10.314], [1.599, 4.052, 11.088], [6.398, 7.084, 9.096], [1.895, 5.209, 15.597], [9.749, 2.42, 14.162], [9.104, 7.916, 12.074], [0.424, 4.395, 9.996], [9.411, 0.772, 10.788], [7.393, 5.405, 10.979], [4.784, 8.771, 18.095], [3.985, 4.706, 6.465], [3.856, 1.993, 16.782], [9.615, 2.611, 15.777], [5.349, 4.508, 5.539], [6.988, 3.467, 7.373], [8.279, 3.002, 10.253], [0.816, 0.82, 12.741], [10.188, 5.199, 8.778], [9.614, 4.097, 7.739], [0.896, 3.308, 12.319], [8.946, 6.193, 9.062], [3.477, 3.138, 6.703], [2.074, 5.476, 11.674], [4.702, 2.614, 8.785], [7.209, 3.816, 11.186], [1.196, 6.81, 11.752], [4.423, 2.638, 10.371], [4.295, 1.884, 7.4], [4.955, 3.289, 16.816], [2.595, 9.152, 6.355], [4.532, 5.652, 7.715], [8.241, 4.316, 5.407], [0.747, 9.041, 8.274], [2.916, 3.241, 10.585], [3.997, 8.613, 14.985], [8.157, 7.92, 10.776], [9.86, 8.714, 16.915], [8.18, 1.117, 6.368], [0.695, 7.567, 5.996], [9.844, 1.242, 8.378], [0.072, 10.287, 6.175], [0.232, 5.026, 5.526], [1.418, 10.129, 10.495], [2.716, 5.594, 5.94], [6.854, 4.629, 6.221], [5.634, 1.477, 6.588], [7.288, 1.22, 8.779], [3.931, 4.494, 16.859], [9.772, 1.103, 6.726], [0.187, 0.028, 11.49], [5.046, 8.304, 7.168], [3.22, 8.6, 8.897], [5.632, 3.553, 10.938], [7.678, 6.622, 9.955], [6.85, 6.189, 6.731], [1.722, 8.846, 9.533], [0.929, 5.877, 7.954], [10.278, 2.436, 5.928], [0.761, 2.241, 13.517], [7.044, 1.832, 7.283], [3.153, 6.385, 18.516], [3.061, 3.086, 22.581], [2.112, 3.444, 16.476], [1.812, 6.578, 24.167], [5.915, 4.833, 24.591], [8.501, 6.872, 18.949], [5.33, 9.981, 20.028], [0.666, 4.829, 24.593], [1.813, 3.08, 24.167], [10.394, 3.952, 16.221], [8.31, 3.08, 22.581], [4.875, 1.228, 21.008], [0.342, 9.963, 19.429], [9.724, 8.328, 23.063], [7.062, 3.081, 24.168], [3.346, 10.401, 19.265], [2.075, 3.176, 20.125], [0.668, 8.329, 24.587], [4.475, 8.332, 23.063], [5.589, 10.082, 22.777], [9.644, 4.985, 20.88], [3.431, 6.536, 20.448], [1.389, 3.09, 18.293], [0.668, 1.331, 24.59], [8.309, 6.584, 22.58], [7.123, 1.865, 20.002], [3.774, 2.921, 19.312], [8.855, 10.0, 20.371], [3.108, 4.834, 24.539], [7.292, 6.579, 20.447], [0.338, 6.577, 22.777], [5.502, 6.68, 19.607], [1.71, 7.87, 20.432], [1.675, 1.374, 20.867], [2.065, 9.966, 20.678], [9.607, 8.195, 20.961], [0.34, 3.081, 22.777], [3.059, 10.08, 22.579], [10.186, 1.283, 16.525], [9.725, 4.829, 23.064], [1.716, 5.224, 20.436], [8.944, 6.194, 15.79], [7.526, 1.739, 17.967], [7.453, 0.548, 14.248], [8.359, 1.334, 24.539], [1.811, 10.079, 24.164], [8.066, 7.46, 16.948], [9.476, 1.348, 20.988], [7.99, 2.512, 15.981], [9.725, 1.331, 23.063], [5.917, 1.331, 24.592], [7.061, 6.581, 24.166], [5.44, 3.118, 20.25], [3.11, 8.331, 24.538], [0.219, 6.561, 19.956], [3.109, 1.332, 24.532], [4.21, 8.519, 20.963], [8.356, 4.832, 24.536], [4.475, 4.832, 23.064], [7.051, 4.536, 20.466], [8.36, 8.331, 24.539], [8.309, 10.082, 22.582], [8.679, 3.205, 20.424], [5.589, 3.081, 22.778], [3.06, 6.581, 22.58], [5.918, 8.334, 24.59], [5.667, 0.564, 18.207], [0.336, 10.08, 22.777], [5.68, 3.192, 15.359], [4.477, 1.331, 23.061], [7.063, 10.081, 24.168], [5.588, 6.583, 22.776], [5.311, 0.789, 12.142], [1.649, 8.045, 14.132], [4.589, 1.149, 11.025], [4.516, 9.984, 15.71], [7.052, 8.982, 20.312], [5.118, 8.29, 13.877], [7.145, 8.819, 15.764], [0.709, 7.453, 14.903], [8.063, 8.06, 13.306], [4.704, 6.932, 17.638], [8.616, 0.052, 18.398], [0.318, 6.023, 16.129], [6.78, 9.238, 13.962], [5.391, 1.752, 13.161], [7.493, 3.441, 12.766], [3.911, 0.125, 17.385], [8.934, 2.979, 18.513], [6.419, 6.37, 17.097], [4.389, 4.776, 21.027], [10.048, 9.201, 12.132], [10.102, 6.626, 12.116], [2.485, 9.003, 14.619], [6.865, 2.34, 14.166], [5.966, 10.135, 12.329], [0.1, 10.238, 17.55], [0.446, 6.372, 17.95]]}, "structure_after_r2SCAN": {"cell_angstrom": [10.5, 10.5, 30.0], "elements": "Si O Si O Si O Si Si O O O Si O Si O O O Si O O O O Si O Si O O O O Si O O O O O O Si Si Si Si Si O O O O O Si O O O O O O O O O Si O O O Si Si O O O Si O Si O O Si Si O O Hf Hf O O Hf O Hf O O O O Hf Hf O Hf O Hf O O Hf O O O O O Hf O Hf O O O O Hf O O O O Hf O O Hf O O Hf Hf O O Hf O Hf Hf O Hf O O O Hf O O O Hf O O O O O O Hf Hf O B B O O O O O O O Ta O Ta Ta O O Ta O O O O O O Ta O Ta O", "tags": "01010000111111011111110110011001001011101000011110000010000101001101001012122112212112211222111221112121111122121111221112221212122122122212122211111111111111111111111111", "positions_angstrom": [[3.743, 9.258, 7.504], [1.875, 10.528, 17.241], [0.996, 9.025, 6.663], [1.742, 2.579, 14.731], [5.669, 6.847, 7.67], [3.729, 0.395, 7.718], [1.188, 6.043, 6.343], [9.689, 3.949, 6.112], [1.864, 7.72, 12.96], [3.812, 7.706, 16.031], [5.903, 3.598, 18.058], [8.716, 1.573, 9.556], [1.284, 7.557, 10.381], [1.588, 4.091, 11.089], [6.398, 7.084, 9.096], [1.777, 5.504, 15.575], [9.724, 2.527, 14.164], [9.074, 7.96, 12.113], [0.418, 4.417, 9.996], [9.412, 0.777, 10.789], [7.402, 5.425, 10.982], [4.658, 9.133, 18.143], [3.985, 4.706, 6.465], [3.719, 2.276, 16.903], [9.558, 2.848, 15.752], [5.349, 4.508, 5.539], [6.988, 3.467, 7.373], [8.269, 3.0, 10.273], [0.771, 0.849, 12.788], [10.188, 5.199, 8.778], [9.614, 4.097, 7.739], [0.855, 3.294, 12.258], [8.946, 6.193, 9.062], [3.477, 3.138, 6.703], [2.028, 5.498, 11.729], [4.702, 2.614, 8.785], [7.208, 3.84, 11.192], [1.17, 6.846, 11.824], [4.41, 2.685, 10.365], [4.295, 1.884, 7.4], [4.827, 3.55, 16.85], [2.595, 9.152, 6.355], [4.532, 5.652, 7.715], [8.241, 4.316, 5.407], [0.747, 9.041, 8.274], [2.922, 3.319, 10.57], [3.881, 8.944, 15.008], [8.159, 7.935, 10.789], [9.693, 9.035, 17.046], [8.18, 1.117, 6.368], [0.695, 7.567, 5.996], [9.844, 1.242, 8.378], [0.072, 10.287, 6.175], [0.232, 5.026, 5.526], [1.415, 10.154, 10.506], [2.716, 5.594, 5.94], [6.854, 4.629, 6.221], [5.634, 1.477, 6.588], [7.288, 1.22, 8.779], [3.819, 4.76, 16.75], [9.772, 1.103, 6.726], [0.188, 0.055, 11.512], [5.046, 8.304, 7.168], [3.22, 8.6, 8.897], [5.638, 3.578, 10.922], [7.686, 6.639, 9.958], [6.85, 6.189, 6.731], [1.719, 8.858, 9.549], [0.929, 5.877, 7.954], [10.278, 2.436, 5.928], [0.726, 2.302, 13.516], [7.044, 1.832, 7.283], [3.14, 6.628, 18.584], [2.951, 3.54, 22.67], [2.016, 3.716, 16.416], [1.702, 7.032, 24.257], [5.805, 5.287, 24.68], [8.4, 7.254, 19.052], [5.241, 10.46, 20.14], [0.556, 5.283, 24.683], [1.703, 3.534, 24.257], [10.3, 4.217, 16.152], [8.2, 3.534, 22.671], [4.756, 1.694, 21.099], [0.242, 10.379, 19.527], [9.614, 8.782, 23.152], [6.952, 3.535, 24.257], [3.266, 10.803, 19.365], [1.951, 3.618, 20.098], [0.558, 8.783, 24.677], [4.365, 8.786, 23.152], [5.479, 10.536, 22.867], [9.533, 5.417, 20.969], [3.342, 6.981, 20.522], [1.318, 3.487, 18.267], [0.558, 1.785, 24.68], [8.199, 7.038, 22.67], [7.003, 2.296, 20.08], [3.686, 3.409, 19.369], [8.765, 10.446, 20.46], [2.998, 5.288, 24.629], [7.184, 7.03, 20.557], [0.228, 7.031, 22.867], [5.416, 7.151, 19.704], [1.622, 8.279, 20.431], [1.596, 1.821, 20.879], [1.958, 10.406, 20.759], [9.508, 8.635, 21.047], [0.23, 3.535, 22.866], [2.949, 10.534, 22.669], [10.195, 1.61, 16.588], [9.615, 5.283, 23.154], [1.598, 5.651, 20.488], [8.842, 6.453, 15.865], [7.422, 2.163, 18.046], [7.38, 0.692, 14.331], [8.249, 1.788, 24.628], [1.701, 10.533, 24.254], [7.972, 7.706, 17.027], [9.371, 1.802, 21.074], [7.945, 2.736, 15.996], [9.615, 1.785, 23.153], [5.807, 1.785, 24.682], [6.951, 7.036, 24.256], [5.327, 3.575, 20.334], [3.0, 8.785, 24.627], [0.112, 6.971, 20.009], [2.999, 1.786, 24.622], [4.109, 8.971, 21.056], [8.246, 5.286, 24.625], [4.365, 5.286, 23.153], [6.937, 4.982, 20.544], [8.25, 8.785, 24.629], [8.199, 10.536, 22.671], [8.554, 3.647, 20.505], [5.479, 3.535, 22.868], [2.95, 7.035, 22.67], [5.808, 8.788, 24.68], [5.568, 0.926, 18.292], [0.226, 10.534, 22.867], [5.571, 3.268, 15.421], [4.367, 1.785, 23.151], [6.953, 10.535, 24.258], [5.478, 7.037, 22.866], [5.297, 0.886, 12.154], [1.566, 8.245, 14.175], [4.552, 1.207, 11.042], [4.365, 10.314, 15.743], [6.962, 9.446, 20.395], [5.022, 8.583, 13.927], [7.04, 8.993, 15.794], [0.595, 7.786, 15.003], [8.018, 8.156, 13.329], [4.618, 7.292, 17.694], [8.55, 0.5, 18.48], [0.222, 6.304, 16.177], [6.75, 9.379, 13.972], [5.315, 1.833, 13.186], [7.446, 3.498, 12.785], [3.794, 0.401, 17.46], [8.808, 3.417, 18.589], [6.306, 6.634, 17.21], [4.289, 5.238, 21.119], [10.052, 9.221, 12.146], [10.069, 6.665, 12.175], [2.386, 9.278, 14.537], [6.767, 2.463, 14.209], [6.04, 10.276, 12.304], [-0.021, 10.556, 17.636], [0.356, 6.68, 17.998]]}, "run_times": ["melt and quench of 2 cells with the learned potential PET-MAD, 64 runs (170 atoms): 2,229 to 7,857 s each on 4 vCPUs (AMD EPYC, Intel Xeon).", "r²SCAN relaxation, 128 runs (170 atoms): 117 to 1,176 s each on 16 vCPUs (AMD EPYC, Intel Xeon).", "HSE06 single point, 4 runs (170 atoms): 427 to 1,407 s each on 16 vCPUs (AMD EPYC, Intel Xeon)."]}